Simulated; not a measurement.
{"material": "amorphous SiO₂/largely crystalline HfO₂ with an oxide layer of 75% Sr and 25% B", "family": "dipole layers between amorphous silica and largely crystalline hafnia", "design": {"dopant": "B", "codopant": "Sr", "share": 75}, "added_cations_1e14_per_cm2": {"B": 1.81, "Sr": 5.44}, "method": "Learned potentials made this structure. NEP89 quenched the two films, and PET-MAD relaxed them, and then, with every mass set to 25 u, melted the middle of the stack at 5000 K, held it at 3200 K for 4.5 ps, cooled it to 1400 K in 9 ps and then to 100 K, and relaxed it. r²SCAN at 500 eV (PAW, Γ point, dipole correction) then relaxed it for up to 12 steps, towards 0.12 eV/Å. Atoms tagged 0 stayed where the potentials put them, and those tagged 2 moved as one body. The undoped stacks' and crystalline oxides' values were calculated beforehand in the DFT code, with the same PAW files. A threshold shift is the vacuum step of a blank, which is the same stack with a layer of HfO₂, less this stack's.", "check_against_measurements": "This method missed its check: for six elements, differences between mean shifts were 0.32 V off, where 0.25 was allowed and predicting no change gives 0.44. That supports a large change's direction, and not its size. The other quantities are unchecked. No measured shift was compared for B. Measured with Sr alone, in other stacks: the most negative of five caps of unknown dose (Kirsch et al., Applied Physics Letters, 2008), whose shifts were 0.25 to 0.6 V in size (Sivasubramani et al., VLSI Symposium 2007).", "limits": "There is no silicon channel, gate metal or fixed charge, and the layer was put at the interface by hand. The potentials have no explicit long-range electrostatics. PET-MAD's energies favour large dipoles more than r²SCAN's do, so it probably exaggerates differences between layers. The slab's free faces can set its gap. The melt's height is fixed by an assumed volume for each oxide, which the added thickness mostly repeats.", "note": "This is one small glass. Its step scatters from glass to glass by 0.6 to 1.2 V, depending on the layer, so only the mean of many is a prediction. A state's shares are as the DFT code divides it among the atoms, and another division would give other shares.", "zero_of_the_shifts": "The blank only adds HfO₂ to HfO₂, which should shift nothing, yet its vacuum step lies 0.26 ± 0.05 V from that of the stack with no layer, for an unknown cause. So the zero of these shifts is unsure by about that much, and those from the blank were mostly more negative than the measured ones.", "threshold_shift_of_all_cells_V": {"mean": -0.932, "standard_error": 0.089, "cells": 127, "mean_from_the_stack_with_no_layer": -0.661}, "r2SCAN": {"vacuum_step_hafnia_less_silica_eV": -0.807, "slab_gap_eV": 3.606, "highest_filled_state_shares": {"O": 0.95, "Si": 0.01, "Hf": 0.0, "Sr": 0.02, "B": 0.02}, "lowest_empty_state_shares": {"O": 0.4, "Si": 0.0, "Hf": 0.6, "Sr": 0.0, "B": 0.0}, "threshold_shift_V": -0.888, "largest_force_left_eV_per_angstrom": 0.298, "dopants": {"B": {"effective_coordination_number": 2.83, "oxygen_bond_angstrom": 1.371, "share_of_its_oxygens_on_Si": 0.17, "share_of_its_oxygens_on_Hf": 0.5}, "Sr": {"effective_coordination_number": 4.96, "oxygen_bond_angstrom": 2.509, "share_of_its_oxygens_on_Si": 0.3, "share_of_its_oxygens_on_Hf": 0.6}}, "Si_O_Si_bridges": 46, "oxygens_on_one_Si": 4, "O_O_bonds": 0}, "structure_from_the_learned_potentials": {"cell_angstrom": [10.5, 10.5, 29.0], "elements": "O O O O O Si Si O O O O O O O Si O O Si O O O Si Si Si Si O O Si O O O Si O Si O O O O O O O Si O O O Si O Si O O Si Si O O Si O Si O O Si Si O O O Si O Si O O Si O Si O O O O Hf Hf O Hf Hf O O O O O O O O Hf O O Hf Hf O Hf O Hf Hf O O O Hf O Hf Hf O Hf O Hf O O O O Hf O Hf Hf O Hf O Hf O Hf O O O O O O O O O O O O O O O Hf Hf Hf O O O O Sr O B Sr Sr O Sr O Sr B O O O Sr O", "tags": "00010000110000011110000101110100111110010010011010111110110100111001111021121221221111122221212221111121122211212212122211121112221211222121211211111111111111111", "positions_angstrom": [[8.595, 2.858, 5.241], [7.49, 2.323, 7.551], [4.572, 2.184, 7.836], [7.184, 9.742, 14.606], [8.938, 7.068, 8.492], [7.246, 3.088, 6.142], [4.482, 1.883, 6.246], [7.182, 4.684, 6.425], [7.876, 3.395, 11.855], [5.04, 10.493, 9.272], [0.291, 10.341, 7.906], [3.583, 8.041, 5.789], [9.866, 8.601, 6.199], [5.073, 6.066, 6.353], [10.054, 2.414, 5.843], [10.135, 4.692, 15.255], [2.248, 5.995, 11.985], [5.063, 1.608, 9.286], [3.899, 2.14, 10.277], [5.875, 2.416, 5.562], [7.478, 7.368, 6.391], [3.532, 6.531, 6.393], [8.811, 2.454, 8.473], [5.405, 7.588, 11.239], [6.568, 6.095, 6.928], [8.941, 3.709, 9.464], [2.782, 10.001, 10.598], [3.922, 2.338, 11.861], [2.935, 6.519, 7.914], [3.38, 4.766, 9.896], [10.207, 0.818, 5.505], [3.209, 9.513, 6.377], [3.575, 3.842, 12.315], [10.177, 8.997, 11.733], [0.807, 10.03, 12.24], [3.069, 9.422, 13.317], [9.016, 1.144, 9.399], [2.65, 5.409, 5.58], [6.499, 6.269, 8.549], [6.448, 2.02, 10.095], [4.184, 0.282, 6.001], [2.167, 3.931, 6.12], [1.06, 5.893, 9.655], [8.343, 9.506, 8.018], [10.048, 2.59, 7.453], [7.669, 6.779, 9.548], [5.437, 2.182, 12.48], [9.527, 10.202, 8.915], [8.139, 5.768, 10.715], [0.786, 3.398, 5.417], [3.592, 5.189, 11.431], [2.402, 10.295, 12.151], [9.862, 9.298, 10.184], [4.338, 8.064, 10.086], [0.756, 6.02, 11.249], [2.064, 4.099, 7.755], [3.805, 9.448, 9.459], [4.984, 5.976, 11.483], [1.741, 9.798, 5.781], [8.834, 4.336, 10.937], [8.673, 8.107, 7.223], [3.147, 9.31, 7.979], [0.123, 7.416, 11.761], [5.428, 8.132, 12.704], [8.25, 10.441, 13.638], [3.262, 2.797, 5.716], [2.335, 5.307, 8.826], [6.882, 7.835, 10.501], [10.276, 4.749, 11.611], [6.89, 2.084, 11.694], [8.89, 9.188, 12.68], [0.245, 10.005, 6.315], [4.001, 2.749, 23.692], [5.169, 2.711, 20.079], [2.699, 6.233, 19.814], [1.559, 2.748, 23.753], [8.643, 1.053, 19.494], [2.708, 4.497, 23.327], [9.208, 7.997, 21.738], [1.451, 4.422, 16.147], [0.12, 6.247, 22.228], [9.249, 9.752, 23.689], [5.194, 6.309, 20.058], [2.12, 4.462, 18.157], [2.987, 4.614, 15.04], [1.281, 6.467, 16.513], [1.983, 0.354, 18.998], [9.248, 2.752, 23.691], [6.807, 2.75, 23.746], [2.707, 0.997, 23.326], [6.488, 1.0, 21.928], [7.254, 8.186, 18.164], [7.954, 4.499, 23.32], [3.752, 4.469, 19.562], [1.559, 9.746, 23.751], [0.122, 2.749, 22.222], [9.211, 1.006, 21.735], [1.103, 2.258, 18.533], [3.929, 1.094, 19.616], [9.514, 7.701, 15.028], [10.326, 2.797, 20.043], [0.174, 9.618, 20.004], [2.708, 7.996, 23.328], [9.382, 0.686, 14.488], [1.125, 6.428, 18.552], [5.37, 6.25, 22.218], [6.484, 4.5, 21.929], [7.955, 7.998, 23.32], [1.977, 8.476, 18.914], [6.188, 2.672, 18.012], [3.96, 1.0, 21.741], [10.363, 6.274, 20.146], [6.808, 6.25, 23.744], [4.001, 9.752, 23.698], [8.737, 8.034, 19.536], [3.959, 8.003, 21.741], [3.943, 7.882, 19.573], [7.957, 1.0, 23.318], [1.236, 0.998, 21.937], [0.123, 9.747, 22.222], [8.07, 9.788, 20.073], [9.101, 4.565, 19.66], [2.656, 2.69, 19.807], [5.37, 2.749, 22.22], [2.308, 9.19, 15.514], [5.165, 4.55, 18.099], [7.837, 3.097, 19.216], [1.234, 4.5, 21.941], [1.561, 6.247, 23.759], [4.004, 6.25, 23.695], [7.19, 0.907, 18.139], [6.809, 9.75, 23.746], [4.679, 7.598, 17.739], [4.52, 1.503, 17.761], [9.206, 4.505, 21.736], [3.957, 4.503, 21.738], [9.249, 6.249, 23.7], [4.73, 9.741, 19.97], [1.236, 7.994, 21.94], [9.442, 6.306, 16.304], [5.37, 9.75, 22.223], [6.322, 6.416, 18.06], [9.978, 1.061, 18.018], [6.486, 8.0, 21.929], [2.827, 1.348, 12.505], [4.139, 0.206, 15.092], [4.39, 2.557, 15.148], [7.442, 6.026, 16.401], [3.182, 9.864, 14.73], [5.895, 9.853, 16.769], [2.784, 7.05, 14.507], [10.1, 4.842, 17.944], [9.002, 2.556, 15.883], [1.199, 2.461, 16.555], [7.415, 7.476, 13.842], [1.343, 9.639, 19.319], [9.96, 7.676, 17.922], [7.645, 0.877, 12.401], [6.585, 2.827, 16.127], [0.033, 9.626, 16.127], [7.812, 6.09, 19.487]]}, "structure_after_r2SCAN": {"cell_angstrom": [10.5, 10.5, 29.0], "elements": "O O O O O Si Si O O O O O O O Si O O Si O O O Si Si Si Si O O Si O O O Si O Si O O O O O O O Si O O O Si O Si O O Si Si O O Si O Si O O Si Si O O O Si O Si O O Si O Si O O O O Hf Hf O Hf Hf O O O O O O O O Hf O O Hf Hf O Hf O Hf Hf O O O Hf O Hf Hf O Hf O Hf O O O O Hf O Hf Hf O Hf O Hf O Hf O O O O O O O O O O O O O O O Hf Hf Hf O O O O Sr O B Sr Sr O Sr O Sr B O O O Sr O", "tags": "00010000110000011110000101110100111110010010011010111110110100111001111021121221221111122221212221111121122211212212122211121112221211222121211211111111111111111", "positions_angstrom": [[8.595, 2.858, 5.241], [7.49, 2.323, 7.551], [4.572, 2.184, 7.836], [7.458, 9.77, 14.509], [8.938, 7.068, 8.492], [7.246, 3.088, 6.142], [4.482, 1.883, 6.246], [7.182, 4.684, 6.425], [7.845, 3.43, 11.849], [5.032, 10.525, 9.292], [0.291, 10.341, 7.906], [3.583, 8.041, 5.789], [9.866, 8.601, 6.199], [5.073, 6.066, 6.353], [10.054, 2.414, 5.843], [10.722, 5.101, 14.806], [2.197, 6.103, 11.918], [5.029, 1.639, 9.291], [3.848, 2.192, 10.24], [5.875, 2.416, 5.562], [7.478, 7.368, 6.391], [3.532, 6.531, 6.393], [8.811, 2.454, 8.473], [5.44, 7.599, 11.296], [6.568, 6.095, 6.928], [8.912, 3.718, 9.447], [2.713, 10.066, 10.503], [3.8, 2.426, 11.82], [2.935, 6.519, 7.914], [3.4, 4.839, 9.906], [10.207, 0.818, 5.505], [3.209, 9.513, 6.377], [3.398, 3.902, 12.295], [10.27, 8.972, 11.687], [0.99, 9.777, 12.365], [3.5, 9.73, 13.135], [8.999, 1.14, 9.397], [2.65, 5.409, 5.58], [6.499, 6.269, 8.549], [6.416, 2.094, 10.049], [4.184, 0.282, 6.001], [2.167, 3.931, 6.12], [1.02, 5.85, 9.619], [8.343, 9.506, 8.018], [10.048, 2.59, 7.453], [7.666, 6.785, 9.546], [5.349, 2.362, 12.393], [9.527, 10.202, 8.915], [8.122, 5.768, 10.707], [0.786, 3.398, 5.417], [3.533, 5.273, 11.458], [2.478, 10.344, 12.082], [10.066, 9.349, 10.138], [4.348, 8.146, 10.197], [0.719, 6.008, 11.22], [2.064, 4.099, 7.755], [3.802, 9.476, 9.461], [4.951, 6.015, 11.521], [1.741, 9.798, 5.781], [8.821, 4.338, 10.922], [8.673, 8.107, 7.223], [3.147, 9.31, 7.979], [-0.06, 7.353, 11.658], [5.594, 8.064, 12.791], [8.346, 10.571, 13.46], [3.262, 2.797, 5.716], [2.335, 5.307, 8.826], [6.891, 7.846, 10.502], [10.265, 4.711, 11.592], [6.804, 2.168, 11.647], [8.924, 9.368, 12.441], [0.245, 10.005, 6.315], [4.628, 3.177, 23.227], [5.772, 3.14, 19.63], [3.296, 6.664, 19.391], [2.186, 3.176, 23.288], [9.34, 1.459, 19.033], [3.335, 4.926, 22.862], [9.836, 8.425, 21.273], [2.069, 4.903, 15.656], [0.747, 6.675, 21.763], [9.876, 10.18, 23.224], [5.798, 6.743, 19.582], [2.735, 4.936, 17.689], [3.698, 5.179, 14.711], [1.835, 6.921, 16.092], [2.608, 0.802, 18.509], [9.876, 3.18, 23.226], [7.434, 3.178, 23.281], [3.334, 1.425, 22.861], [7.115, 1.428, 21.462], [7.735, 8.571, 17.822], [8.581, 4.927, 22.855], [4.344, 4.898, 19.109], [2.186, 10.174, 23.286], [0.749, 3.177, 21.757], [9.838, 1.434, 21.27], [1.734, 2.717, 18.013], [4.512, 1.53, 19.177], [9.995, 8.059, 14.588], [10.972, 3.204, 19.573], [0.792, 10.117, 19.528], [3.335, 8.424, 22.863], [9.522, 0.923, 14.132], [1.726, 6.861, 18.128], [5.997, 6.678, 21.753], [7.111, 4.928, 21.464], [8.582, 8.426, 22.855], [2.58, 8.911, 18.49], [6.855, 3.078, 17.636], [4.588, 1.428, 21.276], [10.95, 6.692, 19.688], [7.435, 6.678, 23.279], [4.628, 10.18, 23.233], [9.291, 8.419, 19.105], [4.586, 8.432, 21.276], [4.537, 8.296, 19.108], [8.584, 1.428, 22.853], [1.863, 1.426, 21.472], [0.75, 10.175, 21.757], [8.711, 10.21, 19.599], [9.73, 4.954, 19.212], [3.256, 3.132, 19.332], [5.997, 3.177, 21.754], [2.816, 9.78, 15.374], [5.754, 4.942, 17.652], [8.459, 3.467, 18.881], [1.861, 4.928, 21.476], [2.188, 6.675, 23.294], [4.631, 6.678, 23.23], [7.873, 1.335, 17.675], [7.436, 10.178, 23.281], [5.176, 7.922, 17.205], [5.175, 1.931, 17.349], [9.833, 4.933, 21.271], [4.584, 4.931, 21.273], [9.876, 6.677, 23.235], [5.319, 10.159, 19.449], [1.863, 8.422, 21.474], [10.043, 6.698, 15.88], [5.997, 10.178, 21.758], [6.898, 6.782, 17.616], [10.624, 1.542, 17.484], [7.113, 8.428, 21.464], [2.64, 1.449, 12.374], [4.663, 0.682, 14.719], [4.922, 3.023, 14.96], [8.022, 6.404, 15.968], [3.656, 10.36, 14.494], [6.358, 10.267, 16.561], [3.936, 7.62, 14.767], [10.723, 5.222, 17.495], [9.568, 2.943, 15.359], [1.972, 2.93, 16.045], [7.784, 7.531, 13.642], [1.96, 10.101, 18.838], [10.504, 8.096, 17.489], [7.489, 0.921, 12.335], [7.22, 3.326, 15.752], [0.479, 10.0, 15.648], [8.402, 6.433, 19.0]]}, "run_times": ["melt and quench of 2 cells with the learned potential PET-MAD, 64 runs (161 atoms): 2,542 to 6,473 s each on 4 vCPUs (AMD EPYC, Intel Xeon).", "r²SCAN relaxation, 127 runs (161 atoms): 115 to 875 s each on 16 vCPUs (AMD EPYC, Intel Xeon).", "HSE06 single point, 4 runs (161 atoms): 391 to 465 s each on 16 vCPUs (AMD EPYC)."]}